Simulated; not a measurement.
{"formula": "CsH", "space_group": "Fm-3m", "property": "the elastic constants, and the bulk, shear and Young's moduli", "method": {"name": "small strains, starting from the crystal as relaxed in PBE", "program": "our DFT code", "run_in": "PBE", "as_run": ["Our DFT code strained the relaxed crystal, in PBE."], "in_general": "The cell is strained slightly along each independent direction, its atoms are relaxed, and the elastic constants are read from the stresses, in the ground state's own method and magnetic order. The moduli are Hill's means for a dense polycrystal at 0 K. They say how a perfect crystal gives at first, and nothing of when it yields or breaks. Our DFT code, VASP or ABINIT gives the forces and stresses, and our own scripts fit the constants to them. Outside our DFT code they also relax the atoms, and they correct VASP's stress for its cutoff."}, "notes": ["Our DFT code strained the relaxed crystal, in PBE."], "structure": {"cell": {"a": 6.434}, "sites": [["Cs", "4a", 0, 0, 0], ["H", "4b", 0.5, 0.5, 0.5]], "relaxed_in": "PBE", "starting_structure": "a measured one from the Crystallography Open Database"}, "values": {"bulk_modulus_in_GPa": 9, "shear_modulus_in_GPa": 7, "Young's_modulus_in_GPa": 16}, "notes_on_the_results": {"notes": ["Elastic constants in GPa (atoms relaxed under strains of about 1%): C₁₁ = 20.9, C₁₂ = 3.2, C₄₄ = 5.7.", "A polycrystal, by Hill's mean: bulk modulus 9.1 GPa, shear modulus 6.8 GPa, Young's modulus 16.4 GPa, Poisson's ratio 0.20."]}, "run_times": {"this_calculation": ["Our DFT code, PBE relaxation in a fixed cell for the elastic constants, 2 runs (2 atoms, 7×7×7 k-mesh, 1 step): 1 to 2 s each on 4 vCPUs (AMD EPYC)."]}}